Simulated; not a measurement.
{"fragment": "MeCp", "formula": "C6H7", "abbreviations": {"MeCp": "methylcyclopentadienyl, C6H7"}, "face": "Rh(111)", "about": "Part of a network of reactions for the thermal atomic layer deposition of Rh on itself. The slab was cut from the crystal at rev-vdW-DF2's lattice (a = 3.811 Å), and is 6.6 Å thick, with its lowest 50% of atoms held. In rev-vdW-DF2's tests of this slab with Cl, CO and an adatom, a finer k-mesh than the energies' moved an energy of adsorption by up to 0.01 eV (0.6%), a wider cell (where the site was the same) by 0.04 eV (2.1%), and more held layers by 0.06 eV (3.0%), where the percentages are of those energies' mean size. The clean slab has no moment in rev-vdW-DF2, but r²SCAN+rVV10 has a magnetic state that is 3 meV an atom lower, which isn't used.", "method": "Plane-wave PAW DFT. rev-vdW-DF2 made the structures and vibrations, from starts that learned potentials proposed, and r²SCAN+rVV10, optB88-vdW and RPBE are single points on those structures. optB88-vdW is close kin to rev-vdW-DF2, so their agreement shows little, and RPBE has no dispersion, so it binds large fragments too weakly. A star marks what is adsorbed. Each fragment is alone in its cell on a clean face, where a film that grows is crowded and rough. Energies are electronic, with no zero-point energy unless they say so. The slab is Rh64, with its lowest 32 atoms held, in a cell of 1.01 nm² by 25 Å, with a dipole correction. Its k-mesh is 2×2 shifted for structures and 3×3 shifted for energies, which are extrapolated from a Gaussian smearing of 0.2 eV. Each energy had a search for lower electronic states. rev-vdW-DF2's also tested for a magnet, and the other methods have spin only where it found one. Free molecules and solids were relaxed in rev-vdW-DF2 too, in cells and meshes of their own, and each method has one cutoff for them and the slab. Atoms count as bonded within 1.22 times the sum of their covalent radii plus 0.1 Å, and hollows of different stacking aren't told apart. Wavenumbers are with the slab held still, so by the reduced mass the stretch of a bond to one of its atoms is too low, by up to about half where that atom is much the lighter.", "search": "The learned potential PET-MAD relaxed 112 starts, which were made by docking it at random sites. It then tried 96 changes to the lowest. Another learned potential relaxed 144 more starts. DFT relaxed 4 of the proposed structures.", "known_errors": ["Against 9 binding energies of H, O and small molecules on Ru, Rh and Ir, derived from measurements, the mean absolute error was 0.33 eV (29% of the mean size) in rev-vdW-DF2, 0.49 (43%) in r²SCAN+rVV10, 0.33 (29%) in optB88-vdW and 0.29 (25%) in RPBE. In rev-vdW-DF2, all of them were too strong. RPBE's error is mostly that of NH₃ and two alkanes, which it binds too weakly or not at all. In rev-vdW-DF2, 7 differences between them of over 0.2 eV (0.61 on average) were 25% off, and 100% had the right sign. So rev-vdW-DF2 missed our pass mark (0.2 eV and 25%, with differences under 50% off and 85% right in sign). Trends between faces are barely tested. No measured case had a halogen, a precursor or a large ligand, or was on Mo or a compound.", "A random 75 early fragments were searched again, about three times as hard and from another seed. In rev-vdW-DF2 that found a state over 0.1 eV lower (3% of a mean formation energy) in 6 of them, by at most 0.8 eV. The larger ones among them had had about 50 to 65 starts on PET-MAD, where later ones have 112."], "first_starts_that_became_something_else_on_PET-MAD": {"cyclo[C(CH3)CCHCHCH]* + H*": 5, "cyclo[C(CH3)CHCCHCH]* + H*": 3}, "formation_energy_eV": {"reaction": "6 CH4(g) → (MeCp)* + 8.5 H2(g)", "rev-vdW-DF2": 4.05, "r²SCAN+rVV10": 4.52, "optB88-vdW": 4.13, "RPBE": 6.35, "range": "2.30 eV, 48% of their mean size (0.47 eV without RPBE)", "signs": "agree"}, "in_rev-vdW-DF2": {"bonded": "C to 1 Rh (×5)", "bonds_to_the_slab_Å": {"C5–Rh(s)": [2.18], "C6–Rh(s)": [2.18], "C8–Rh(s)": [2.21], "C10–Rh(s)": [2.11], "C12–Rh(s)": [2.22]}, "own_bonds_Å": {"C1–C5": 1.5, "C5–C6": 1.49, "C6–C8": 1.44, "C8–C10": 1.48, "C5–C12": 1.44, "C10–C12": 1.48}, "bader_charge_e": -0.12, "bader_charges_e": {"C1": 0.03, "C5": -0.06, "C6": -0.1, "C8": -0.09, "C10": -0.08, "C12": -0.1}, "work_function_eV": {"clean": 5.43, "with_it": 4.42}, "d_band_centre_of_the_bonded_atoms_when_clean_eV": -1.77, "largest_move_of_a_slab_atom_Å": 0.19, "wavenumbers_cm-1": "73 100 122 194 199 303 312 358 387 566 596 622 750 775 786 826 862 887 924 939 980 999 1023 1145 1195 1262 1267 1319 1352 1382 1420 1423 2899 2959 3003 3035 3065 3070 3082", "structure_Å": "C1 0.00 0.00 3.00; H2 -0.04 -0.23 4.08; H3 0.64 0.88 2.86; H4 -1.02 0.26 2.67; C5 0.53 -1.19 2.25; C6 -0.22 -2.47 2.21; H7 -1.23 -2.55 2.62; C8 0.72 -3.55 2.16; H9 0.51 -4.56 2.52; C10 2.09 -3.00 2.10; H11 2.91 -3.49 2.63; C12 1.93 -1.53 2.17; H13 2.73 -0.88 2.54; Rh(s) 1.18 -0.88 0.19; Rh(s) -0.18 -3.24 0.17; Rh(s) 2.55 -3.25 0.06"}, "run_times": ["a search for a fragment's poses with the learned potential PET-MAD (77 atoms): 605 s on 16 vCPUs (AMD EPYC).", "relaxations with a learned potential, and not DFT (77 atoms): 18 s on one shared H100.", "rev-vdW-DF2 relaxation of a slab, 5 runs (64 to 77 atoms): 27 to 209 s each on 16 vCPUs (AMD EPYC, Intel Xeon).", "rev-vdW-DF2 single point on a slab, with a search for lower electronic states, 3 runs (64 to 77 atoms): 18 to 476 s each on 16 vCPUs (AMD EPYC, Intel Xeon).", "r²SCAN+rVV10 single point on a slab, with a search for lower electronic states, 2 runs (64 to 77 atoms): 101 to 157 s each on 16 vCPUs (AMD EPYC).", "optB88-vdW single point on a slab, with a search for lower electronic states, 2 runs (64 to 77 atoms): 40 to 91 s each on 16 vCPUs (AMD EPYC, Intel Xeon).", "RPBE single point on a slab, with a search for lower electronic states, 2 runs (64 to 77 atoms): 29 to 45 s each on 16 vCPUs (AMD EPYC).", "rev-vdW-DF2 force constants of an adsorbate by finite differences in the DFT code, 3 runs (77 atoms): 412 to 487 s each on 16 vCPUs (AMD EPYC, Intel Xeon)."]}